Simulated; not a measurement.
{"formula": "La2PtZn4Ga3", "space_group": "P-4m2", "property": "electric field gradients and quadrupole couplings", "method": {"name": "r²SCAN", "program": "dft", "known_error": "These runs use's own PAW data, which differ from the ground state's."}, "notes": ["The gradients are for atoms at rest. Vzz is the tensor's principal value of largest size. A coupling is the size of eQVzz/h, for the isotope's tabulated quadrupole moment Q (Stone, IAEA, INDC(NDS)-0833, 2021). A site's number counts its element's sites in the structure's order.", "Spin–orbit coupling is left out, which can move the gradients at and beside Pt. In our tests it moved some heavy elements' by next to nothing, and Bi's in Bi₂Se₃ by over half.", "We haven't compared a gradient at Pt with measurement, so the known error doesn't cover it."], "caution": "Some of these results are doubtful; see the notes after them.", "structure": {"cell": {"a": 4.345, "c": 10.304}, "sites": [["La", "2g", 0, 0.5, 0.2464], ["Pt", "1a", 0, 0, 0], ["Zn", "1c", 0.5, 0.5, 0.5], ["Zn", "1d", 0, 0, 0.5], ["Zn", "2g", 0, 0.5, 0.872], ["Ga", "1b", 0.5, 0.5, 0], ["Ga", "2g", 0, 0.5, 0.6323]], "relaxed_in": "r²SCAN", "starting_structure": "a calculated one from the Alexandria database"}, "values": {"sites": {"La": {"Vzz_1e21_V_per_m2": 3.34, "asymmetry": 0.03, "isotope": "139La", "quadrupole_coupling_size_MHz": 16.6, "highest_NQR_line_MHz": 3.57}, "Pt": {"Vzz_1e21_V_per_m2": 10.5, "asymmetry": 0.0, "Vzz_axis": "along c"}, "Zn1": {"Vzz_1e21_V_per_m2": -3.29, "asymmetry": 0.0, "isotope": "67Zn", "quadrupole_coupling_size_MHz": 9.71, "highest_NQR_line_MHz": 2.91}, "Zn2": {"Vzz_1e21_V_per_m2": -2.52, "asymmetry": 0.0, "isotope": "67Zn", "quadrupole_coupling_size_MHz": 7.42, "highest_NQR_line_MHz": 2.23}, "Zn3": {"Vzz_1e21_V_per_m2": 1.15, "asymmetry": 0.48, "isotope": "67Zn", "quadrupole_coupling_size_MHz": 3.39, "highest_NQR_line_MHz": 0.977}, "Ga1": {"Vzz_1e21_V_per_m2": -5.78, "asymmetry": 0.0, "isotope": "69Ga", "quadrupole_coupling_size_MHz": 23.9, "highest_NQR_line_MHz": 12.0}, "Ga2": {"Vzz_1e21_V_per_m2": 1.4, "asymmetry": 0.41, "isotope": "69Ga", "quadrupole_coupling_size_MHz": 5.8, "highest_NQR_line_MHz": 2.98}}}, "ground_state": {"method": "r²SCAN", "program": "dft", "energy_above_hull_meV_per_atom": 58, "magnetic_order": "none"}, "notes_on_the_results": {"notes": ["At Pt, a coarser mesh of k-points changes the gradient by 5%.", "By Löwdin's projections in the DFT code, Pt's d orbitals hold 9.18 electrons, and dxy + dx²−y² − (dxz + dyz)/2 − dz² is 0.00, with z along the axis of Vzz. These counts move charge from anions to cations, so they compare only between sites with like neighbours, and to about 0.03 electron. A positive imbalance makes Vzz more positive, but uneven p orbitals, which aren't counted, often outweigh it.", "The gradient at Pt is what is left of large parts that cancel.", "At La, Zn1, Zn2, Zn3, Ga1 and Ga2, a coarser mesh of k-points may change the gradient by up to a quarter, or by 0.04 × 10²¹ V/m² where it is small."]}, "run_times": {"this_property": ["r²SCAN single point with electric field gradients (10 atoms, 2,000 k-points): 81 s on 4 vCPUs (Intel Xeon).", "r²SCAN single point with electric field gradients on a coarser k-mesh as a check (10 atoms, 968 k-points): 2.0 min on 4 vCPUs (Intel Xeon).", "r²SCAN single point (10 atoms, 432 k-points): 45 s on 4 vCPUs (AMD EPYC).", "Together these used 17 vCPU-minutes."]}}